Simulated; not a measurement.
{"formula": "SrPa2Cl11", "space_group": "I4/mcm", "property": "relaxed structure and formation energy", "method": {"name": "r²SCAN+rVV10", "program": "dft", "known_error": "On compounds of Pa to Cm in our tests, with or without rVV10, it missed over 50 measured formation enthalpies by 0.07 to 0.08 eV per atom and 147 volumes by 2.2% on average. Its competing phases and elements may have used any of our builds. Put on one zero, their energies agreed within 0.13 meV per atom in nine of ten, but about one magnetic run in fifty ended in another state."}, "notes": ["A learned potential took the relaxation's first steps, and DFT finished it. No distortion of lower symmetry was looked for, except any that an order of spins or orbitals brings, so the crystal may be unstable against one.", "The values with spin–orbit coupling rest on a further run, with no atom moved and the spins started along c. All the others leave it out. With Pa to Cm we haven't tested the coupling's effect on the formation energy against measurement, and it can differ much between functionals and between programs.", "The hull is built from a list of measured and predicted phases of these elements, in the same method. Most of those were relaxed by a learned potential and then loosely by DFT, which in a few left the potential's cell as it was.", "In our tests the cohesive energies of Th to Cm missed by up to 1 eV per atom.", "The states at the Fermi level are averaged over about 0.1 eV.", "A label such as Cl1 counts that element's sites, in the structure's order.", "Our list of phases has no other structure of this formula, so none was compared.", "Few compounds of Pa have been made, so a missing competing phase is likelier than usual.", "A partly filled 5f shell has several states in r²SCAN, and a calculation can end in one that is up to 0.1 eV per atom above the lowest, with another gap and another ranking of the magnetic orders.", "The moments on protactinium are the spins alone, without the orbital moment, which opposes the spin and is usually as large or larger. The real moments on protactinium, and their order, may be quite different, or they may vanish.", "Protactinium has no stable isotope, so this crystal is radioactive.", "r²SCAN+rVV10 can give a metal moments that are too large, or that the real one lacks, and can choose the wrong order."], "caution": "Some of these results are doubtful; see the notes after them.", "structure": {"cell": {"a": 11.777, "c": 13.391}, "sites": [["Sr", "4a", 0, 0, 0.25], ["Pa", "8h", 0.1658, 0.6658, 0], ["Cl", "4d", 0, 0.5, 0], ["Cl", "8h", 0.3137, 0.8137, 0], ["Cl", "32m", 0.0605, 0.2168, 0.3643]], "relaxed_in": "r²SCAN+rVV10", "before_relaxation": {"source": "a calculated one from the Alexandria database", "space_group": "I4/mcm", "cell": {"a": 11.949, "c": 13.631}, "sites": [["Sr", "4a", 0, 0, 0.25], ["Pa", "8h", 0.1653, 0.6653, 0], ["Cl", "4d", 0, 0.5, 0], ["Cl", "8h", 0.3114, 0.8114, 0], ["Cl", "32m", 0.0616, 0.2184, 0.3657]]}}, "values": {"formation_energy_eV_per_atom": -2.285, "energy_above_hull_meV_per_atom": 88, "cohesive_energy_eV_per_atom": 4.44, "band_gap_eV": 0.0, "states_at_fermi_level_per_eV_per_atom": 0.8, "unenhanced_sommerfeld_coefficient_mJ_per_K2_per_mol_of_atoms": 1.88, "density_g_per_cm3": 3.36, "volume_Å3_per_atom": 33.17, "magnetic_order": "antiferromagnetic", "kind_of_order_is_decided_in_this_method": false, "net_moment_μB_per_formula_unit": 0.0, "formation_energy_with_spin_orbit_eV_per_atom": -2.293, "band_gap_with_spin_orbit_eV": 0.0, "states_at_fermi_level_with_spin_orbit_per_eV_per_atom": 0.8, "dimensions_of_bonding": 3, "is_polar": false, "nearest_neighbours_Å": {"Pa–Cl": 2.46, "Sr–Cl": 3.06}, "neighbours": {"Sr": "8 Cl at 3.06 Å", "Pa": "6 Cl (1 at 2.46, 4 at 2.60 and 1 at 2.76 Å) [PaCl₆ octahedron, uneven bonds]", "Cl1": "2 Pa at 2.76 Å (180° apart)", "Cl2": "1 Pa at 2.46 Å", "Cl3": "1 Pa at 2.60 Å and 1 Sr at 3.06 Å"}, "lowest_mixture_of_other_formulas": [{"formula": "PaCl5", "space_group": "C2/c", "share_of_atoms": 0.429, "formation_energy_eV_per_atom": -2.158, "structure_is_from": "the Materials Project"}, {"formula": "PaCl4", "space_group": "I4_1/a", "share_of_atoms": 0.357, "formation_energy_eV_per_atom": -2.297, "structure_is_by_analogy": true}, {"formula": "SrCl2", "space_group": "Pnma", "share_of_atoms": 0.214, "formation_energy_eV_per_atom": -2.932, "structure_is_by_analogy": true}], "energy_above_that_mixture_meV_per_atom": 88}, "notes_on_the_results": {"notes": ["Through its 8 Cl, Sr shares corners with 8 Pa. Through its 6 Cl, Pa shares corners with 4 Sr and 1 Pa (Pa–Cl–Pa 180°).", "The formation energy is relative to fcc Sr (ferromagnetic in r²SCAN+rVV10, unlike the real metal; the moments lower that metal by about 8 meV per Sr atom), tetragonal Pa and Cl₂ molecules.", "The PaCl₄ in the mixture lies 2 meV per atom below a measured form, which is in space group I4_1/amd (COD 4031206).", "The SrCl₂ in the mixture lies 9 meV per atom below a measured form, which is in space group Fm-3m (COD 1541509).", "The magnetic order is undecided, since the lowest states are too close to rank with confidence.", "Any gap is under 0.05 eV. Its Fermi level lies less than 0.1 eV above a gap of about 2.5 eV, with 2 electrons between them for every 28 atoms, and less than 0.1 eV below a gap of about 0.9 eV, with 2 holes between them for every 28 atoms. r²SCAN puts the filled 5f levels of protactinium too high and the empty ones too low, which can close a gap. Such salts are usually insulators, so the real crystal may well have a gap."]}, "run_times": {"relaxation_and_ground_state": ["The learned potential PET-MAD, first guess at the structure, which DFT may not use (28 atoms): 9 s on 4 vCPUs (Intel Xeon).", "r²SCAN+rVV10 single point, 12 runs (spin-polarised): from 10 s (28 atoms, 16 k-points) to 72 s (28 atoms, 5×5×5 k-mesh) on 16 vCPUs, summing to 5.3 min.", "r²SCAN+rVV10 single point (28 atoms, 3×3×3 k-mesh, light settings): 12 s on 4 vCPUs (AMD EPYC).", "r²SCAN+rVV10 relaxation (28 atoms, 75 k-points, spin-polarised, 6 steps): 56 s on 16 vCPUs (Intel Xeon).", "r²SCAN+rVV10 single point with band energies (28 atoms, 5×5×5 k-mesh, bands at 52 k-points, spin-polarised): 2.6 min on 16 vCPUs (Intel Xeon).", "r²SCAN+rVV10 single point with density of states (28 atoms, 3×3×3 k-mesh, 6×6×6 k-mesh for the density of states, spin-polarised): 4.7 min on 16 vCPUs (Intel Xeon).", "r²SCAN+rVV10+SOC single point with density of states (28 atoms, 3×3×3 k-mesh, 6×6×6 k-mesh for the density of states): 14 min on 16 vCPUs (AMD EPYC).", "Together these used 7.5 vCPU-hours."]}}